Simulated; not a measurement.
{"formula": "SrCa3Ge2", "space_group": "Pmc2_1", "property": "band gap under pressure", "method": {"name": "r²SCAN, from cells of slightly less and more volume with the shape and atoms relaxed, at 0 K", "program": "dft", "known_error": "In our tests of r²SCAN on nine mostly stiff crystals without moments, the gap's dE/d ln V was on average 1.0 eV from the measured one and its dE/dP 7 meV per GPa, though a soft crystal's error per GPa can be many times that."}, "caution": "Some of these results are doubtful; see the notes after them.", "structure": {"cell": {"a": 4.894, "b": 9.051, "c": 7.909}, "sites": [["Sr", "2a", 0, 0.071, 0], ["Ca", "2a", 0, 0.33, 0.3693], ["Ca", "2b", 0.5, 0.1798, 0.6684], ["Ca", "2b", 0.5, 0.4262, 0.0429], ["Ge", "2a", 0, 0.3563, 0.7557], ["Ge", "2b", 0.5, 0.1489, 0.2795]], "relaxed_in": "r²SCAN", "starting_structure": "a calculated one from the Alexandria database"}, "values": {"gap_slope_with_pressure_meV_per_GPa": -26.9, "gap_slope_with_log_volume_eV": 1.0, "least_direct_gap_slope_with_log_volume_eV": 1.0, "hydrostatic_bulk_modulus_GPa": 37.1}, "ground_state": {"method": "r²SCAN", "program": "dft", "energy_above_hull_meV_per_atom": 6, "band_gap_eV": 0.7, "magnetic_order": "none"}, "notes_on_the_results": {"notes": ["With 2% less and more volume (steps of 0.02 in ln V), and the shape and atoms relaxed, the pressure changes by +0.77 and −0.71 GPa, which is a bulk modulus of 37.1 GPa. Each 1% of volume changes a by 0.29%, b by 0.30% and c by 0.41%.", "The r²SCAN gap changes by −21 meV when squeezed and by +19 meV when stretched, so dE/d ln V is 1.00 eV and dE/dP is −26.9 meV per GPa.", "The gap stays direct, so the least direct gap has nearly the same slope.", "A slope of under 1 eV in the volume is within the method's error, so even its sign is unsure.", "The remaining notes are on the crystal's structure and ground state.", "At its size, the gap in r²SCAN is typically 20 to 40% too narrow, by our tests, and can be under half the real one."]}, "run_times": {"this_property": ["r²SCAN relaxation in a fixed cell, 6 runs (12 atoms, 108 k-points): from 16 s (1 step) to 33 s (4 steps) on 16 vCPUs (AMD EPYC), summing to 2.5 min.", "r²SCAN single point with band energies, 2 runs (12 atoms, 72 k-points): 39 s (bands at 27 k-points) and 43 s (bands at 39 k-points) on 4 vCPUs (AMD EPYC).", "r²SCAN single point with band energies (12 atoms, 60 k-points, bands at 46 k-points): 17 s on 16 vCPUs (AMD EPYC).", "Together these used 50 vCPU-minutes."]}}